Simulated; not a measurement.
{"formula": "TaRuRhAl", "space_group": "F-43m", "property": "relaxed structure and formation energy", "method": {"name": "r²SCAN", "program": "dft", "known_error": "On alloys and other crystals with few anions or none in our tests, it missed measured formation enthalpies by 0.05 eV per atom and volumes by 1.5% on average. Its competing phases and elements may have used any of our builds. Put on one zero, their energies agreed within 0.13 meV per atom in nine of ten, but about one magnetic run in fifty ended in another state."}, "notes": ["A learned potential took the relaxation's first steps, and DFT finished it. No distortion of lower symmetry was looked for, except any that an order of spins or orbitals brings, so the crystal may be unstable against one.", "The values with spin–orbit coupling rest on a further run, with no atom moved and the spins started along c. All the others leave it out.", "The hull is built from a list of measured and predicted phases of these elements, in the same method. Most of those were relaxed by a learned potential and then loosely by DFT, which in a few left the potential's cell as it was.", "In our tests the cohesive energies of 22 transition metals missed by 0.4 eV per atom on average, and a compound carries its elements' errors in proportion.", "The states at the Fermi level are averaged over about 0.1 eV.", "The formation energy is relative to bcc Ta, hcp Ru, fcc Rh and fcc Al.", "Our list of phases has no other structure of this formula, so none was compared.", "The magnetic orders were compared without spin–orbit coupling, which is strong on Rh, and can change which is lowest."], "caution": "Some of these results are doubtful; see the notes after them.", "structure": {"cell": {"a": 6.175}, "sites": [["Ta", "4a", 0, 0, 0], ["Ru", "4c", 0.25, 0.25, 0.25], ["Rh", "4d", 0.75, 0.75, 0.75], ["Al", "4b", 0.5, 0.5, 0.5]], "relaxed_in": "r²SCAN", "before_relaxation": {"source": "a calculated one from the Alexandria database", "space_group": "F-43m", "cell": {"a": 6.213}, "sites": [["Ta", "4a", 0, 0, 0], ["Ru", "4c", 0.25, 0.25, 0.25], ["Rh", "4d", 0.75, 0.75, 0.75], ["Al", "4b", 0.5, 0.5, 0.5]]}}, "values": {"formation_energy_eV_per_atom": -0.748, "energy_above_hull_meV_per_atom": 100, "cohesive_energy_eV_per_atom": 6.57, "band_gap_eV": 0.0, "states_at_fermi_level_per_eV_per_atom": 0.6, "unenhanced_sommerfeld_coefficient_mJ_per_K2_per_mol_of_atoms": 1.42, "density_g_per_cm3": 11.62, "volume_Å3_per_atom": 14.72, "magnetic_order": "ferromagnetic", "kind_of_order_is_decided_in_this_method": false, "net_moment_μB_per_formula_unit": 0.73, "formation_energy_with_spin_orbit_eV_per_atom": -0.752, "band_gap_with_spin_orbit_eV": 0.0, "states_at_fermi_level_with_spin_orbit_per_eV_per_atom": 0.65, "dimensions_of_bonding": 3, "is_polar": false, "nearest_neighbours_Å": {"Ru–Al": 2.67, "Ta–Rh": 2.67, "Ta–Ru": 2.67}, "neighbours": {"Ta": "4 Rh at 2.67 Å, 4 Ru at 2.67 Å and 6 Al at 3.09 Å", "Ru": "4 Ta at 2.67 Å, 4 Al at 2.67 Å and 6 Rh at 3.09 Å", "Rh": "4 Ta at 2.67 Å, 4 Al at 2.67 Å and 6 Ru at 3.09 Å", "Al": "4 Ru at 2.67 Å, 4 Rh at 2.67 Å and 6 Ta at 3.09 Å"}, "lowest_mixture_of_other_formulas": [{"formula": "Rh2TaAl", "space_group": "P4/mmm", "share_of_atoms": 0.5, "formation_energy_eV_per_atom": -0.863, "structure_is_from": "Alexandria"}, {"formula": "Ru2TaAl", "space_group": "Fm-3m", "share_of_atoms": 0.5, "formation_energy_eV_per_atom": -0.833, "structure_is_from": "the Materials Project"}], "energy_above_that_mixture_meV_per_atom": 100, "lower_form_from_the_search_of_magnetic_orders": {"space_group": "I-4m2", "cell": {"a": 4.192, "c": 6.685}, "sites": [["Ta", "2a", 0, 0, 0], ["Ru", "2c", 0, 0.5, 0.25], ["Rh", "2d", 0, 0.5, 0.75], ["Al", "2b", 0, 0, 0.5]]}}, "notes_on_the_results": {"notes": ["The search of orders reached a lower form with another magnetic state, so the kind of order isn't decided.", "The search of magnetic orders also led to another form, with space group I-4m2 and 14.68 Å³ per atom, which is 26 meV per atom lower, and which the energy above the hull doesn't count. That form has no moments.", "Neighbours in that form: Ta has 4 Ru at 2.68 Å, 4 Rh at 2.68 Å and 4 Al at 2.96 Å. Ru has 4 Ta at 2.68 Å, 4 Al at 2.68 Å and 4 Rh at 2.96 Å. Rh has 4 Ta at 2.68 Å, 4 Al at 2.68 Å and 4 Ru at 2.96 Å. Al has 4 Ru at 2.68 Å, 4 Rh at 2.68 Å and 4 Ta at 2.96 Å.", "The other values and the later notes are of the crystal, and not of that form.", "The magnetic order is undecided, since the lowest states are too close to rank with confidence. DFT often gives a metal weak moments that the real one lacks, so this one's may not be real."]}, "run_times": {"relaxation_and_ground_state": ["The learned potential PET-MAD, first guess at the structure, which DFT may not use (4 atoms): 8 s on 4 vCPUs (Intel Xeon).", "r²SCAN single point, 7 runs: from 4 s (4 atoms, 6×6×6 k-mesh, spin-polarised) to 30 s (8 atoms, 256 k-points, spin-polarised, light settings) on 4 vCPUs (AMD EPYC), summing to 78 s.", "r²SCAN single point (8 atoms, 2,048 k-points, spin-polarised): 36 s on 16 vCPUs (AMD EPYC).", "r²SCAN relaxation, 2 runs: 11 s (4 atoms, 9×9×9 k-mesh, spin-polarised, 4 steps) and 14 s (8 atoms, 384 k-points, 3 steps) on 4 vCPUs (AMD EPYC).", "r²SCAN relaxation, 6 runs: from 11 s (4 atoms, 16×16×16 k-mesh, spin-polarised, 4 steps) to 91 s (8 atoms, 2,048 k-points, spin-polarised, 11 steps) on 16 vCPUs (AMD EPYC), summing to 3.0 min.", "r²SCAN single point, 3 runs (8 atoms, 256 k-points, spin-polarised, light settings): 26 to 83 s each on 4 vCPUs (AMD EPYC), summing to 2.3 min.", "r²SCAN single point with band energies (4 atoms, 16×16×16 k-mesh, bands at 132 k-points, spin-polarised): 20 s on 4 vCPUs (AMD EPYC).", "r²SCAN single point with density of states (4 atoms, 13×13×13 k-mesh, spin-polarised): 15 s on 4 vCPUs (AMD EPYC).", "r²SCAN+SOC single point with density of states (4 atoms, 13×13×13 k-mesh): 22 s on 16 vCPUs (AMD EPYC).", "Together these used 82 vCPU-minutes."]}}